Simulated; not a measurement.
{"formula": "Ca4InGeN2", "space_group": "Amm2", "property": "relaxed structure and formation energy", "method": {"name": "r²SCAN", "program": "dft", "known_error": "On compounds other than oxides and halides in our tests, it missed measured formation enthalpies by 0.06 eV per atom and volumes by 1.6% on average. Its competing phases and elements may have used any of our builds. Put on one zero, their energies agreed within 0.13 meV per atom in nine of ten, but about one magnetic run in fifty ended in another state."}, "notes": ["A learned potential took the relaxation's first steps, and DFT finished it. No distortion of lower symmetry was looked for, except any that an order of spins or orbitals brings, so the crystal may be unstable against one.", "The hull is built from a list of measured and predicted phases of these elements, in the same method. Most of those were relaxed by a learned potential and then loosely by DFT, which in a few left the potential's cell as it was.", "The states at the Fermi level are averaged over about 0.1 eV.", "A label such as Ca1 counts that element's sites, in the structure's order.", "Our list of phases has no other structure of this formula, so none was compared."], "structure": {"cell": {"a": 4.831, "b": 3.502, "c": 19.567}, "sites": [["Ca", "2a", 0, 0, 0], ["Ca", "2a", 0, 0, 0.1661], ["Ca", "2b", 0.5, 0, 0.3977], ["Ca", "2b", 0.5, 0, 0.5647], ["In", "2a", 0, 0, 0.8187], ["Ge", "2b", 0.5, 0, 0.7406], ["N", "2a", 0, 0, 0.5846], ["N", "2b", 0.5, 0, 0.9782]], "relaxed_in": "r²SCAN", "before_relaxation": {"source": "a calculated one from the Open Quantum Materials Database", "space_group": "Amm2", "cell": {"a": 4.875, "b": 3.488, "c": 19.62}, "sites": [["Ca", "2a", 0, 0, 0], ["Ca", "2a", 0, 0, 0.1666], ["Ca", "2b", 0.5, 0, 0.3982], ["Ca", "2b", 0.5, 0, 0.5656], ["In", "2a", 0, 0, 0.8209], ["Ge", "2b", 0.5, 0, 0.7412], ["N", "2a", 0, 0, 0.5851], ["N", "2b", 0.5, 0, 0.9794]]}}, "values": {"formation_energy_eV_per_atom": -0.818, "energy_above_hull_meV_per_atom": 60, "cohesive_energy_eV_per_atom": 3.84, "band_gap_eV": 0.0, "states_at_fermi_level_per_eV_per_atom": 0.21, "unenhanced_sommerfeld_coefficient_mJ_per_K2_per_mol_of_atoms": 0.5, "density_g_per_cm3": 3.77, "volume_Å3_per_atom": 20.69, "magnetic_order": "none", "dimensions_of_bonding": 3, "is_polar": true, "nearest_neighbours_Å": {"Ca–N": 2.36, "In–Ge": 2.86}, "neighbours": {"Ca1": "4 N (2 at 2.41 and 2 at 2.45 Å), 11 Ca at 3.24 to 3.59 Å and 1 In at 3.55 Å", "Ca2": "2 N at 2.37 Å (95° apart), 1 Ca at 3.25 Å, 4 Ge at 3.32 Å and 2 In at 3.46 Å", "Ca3": "2 N at 2.36 Å (96° apart), 7 Ca (1 at 3.27, 2 at 3.50 and 4 at 3.59 Å), 4 In at 3.36 Å and 2 Ge at 3.54 Å", "Ca4": "4 N (2 at 2.44 and 2 at 2.45 Å), 5 Ca (4 at 3.24 and 1 at 3.27 Å) and 1 Ge at 3.44 Å", "In": "2 Ge at 2.86 Å (115° apart), 7 Ca (4 at 3.36, 2 at 3.46 and 1 at 3.55 Å) and 2 In at 3.50 Å", "Ge": "2 In at 2.86 Å (115° apart), 7 Ca (4 at 3.32, 1 at 3.44 and 2 at 3.54 Å) and 2 Ge at 3.50 Å", "N1 and N2": "6 Ca at 2.36 to 2.45 Å [NCa₆ octahedron, angles 83 to 97°]"}, "lowest_mixture_of_other_formulas": [{"formula": "Ca19In8N7", "space_group": "Fm-3m", "share_of_atoms": 0.531, "formation_energy_eV_per_atom": -0.843, "structure_is_from": "the Materials Project"}, {"formula": "Ca2GeN2", "space_group": "P4_2/mbc", "share_of_atoms": 0.339, "formation_energy_eV_per_atom": -0.97, "structure_is_from": "the Materials Project"}, {"formula": "CaGe", "space_group": "Cmcm", "share_of_atoms": 0.099, "formation_energy_eV_per_atom": -0.757, "structure_is_from": "the Materials Project"}, {"formula": "Ca7Ge3N2", "space_group": "Cmmm", "share_of_atoms": 0.031, "formation_energy_eV_per_atom": -0.856, "structure_is_from": "Alexandria"}], "energy_above_that_mixture_meV_per_atom": 60}, "notes_on_the_results": {"notes": ["Through their 4 N, Ca1 and Ca4 each share edges with 5 Ca, and corners with 10 Ca (Ca–N–Ca 92 to 179°). Through their 2 N, Ca2 and Ca3 each share an edge with 1 Ca, and corners with 8 Ca (Ca–N–Ca 95 to 179°). That count leaves out In and Ge.", "The formation energy is relative to fcc Ca, tetragonal In, diamond Ge and N₂ molecules.", "No lower state came from starting with parallel or opposed spins."]}, "run_times": {"relaxation_and_ground_state": ["The learned potential PET-MAD, first guess at the structure, which DFT may not use (8 atoms): 11 s on 4 vCPUs (Intel Xeon).", "r²SCAN single point, 7 runs (8 atoms): from 12 s (200 k-points, light settings) to 31 s (560 k-points) on 4 vCPUs, summing to 2.1 min.", "r²SCAN single point, 4 runs (16 atoms, spin-polarised, light settings): from 15 s (120 k-points) to 32 s (144 k-points) on 16 vCPUs (AMD EPYC), summing to 83 s.", "r²SCAN relaxation (8 atoms, 336 k-points, 5 steps): 13 s on 16 vCPUs (AMD EPYC).", "r²SCAN single point with band energies (8 atoms, 336 k-points, bands at 239 k-points): 13 s on 16 vCPUs (AMD EPYC).", "Together these used 38 vCPU-minutes."]}}